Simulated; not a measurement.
{"formula": "Co2TiIn", "space_group": "Fm-3m", "property": "optical response and colour of a metal", "method": {"name": "r²SCAN", "program": "dft", "known_error": "In our tests on 21 metals, its reflectance near 633 nm missed the measured one by 4 percentage points in the median, but by 19 to 28 in copper, TiN and AuAl₂, and in an earlier test by 38 in VN."}, "notes": ["The spectrum is that of independent particles, without local fields or spin–orbit coupling. The free electrons' damping isn't calculated, but taken as 0.1 eV. The transitions between bands are smeared by 0.1 eV, and their lifetimes, which would smooth peaks and dips, are left out.", "A reflectance is a flat surface's at normal incidence, and the colour is that of its mirror reflection in daylight. They and ε are means over polarisations. The film is free-standing and has that mean ε, and the sunlight is AM1.5G. The sphere is far smaller than the wavelength, and a value for a range is a mean over photon energy.", "These are the figures of the magnetic order that is given, and can change much with that order. The plasma energy and colour can be far off if the moments are false. Its magnetic order, with its orbitals, has less symmetry than the structure, and so adds to any difference between polarisations. Domains, or warmth, would average that part out.", "The lowest plasmon is taken as the first energy at which ε₁ rises through zero with an ε₂ under 2, or under 5 if that zero is sharp. The strongest peak of energy loss can lie far higher. Over 8 eV ε₁ often grazes zero, so the plasmon can be many eV wide, and another zero could have counted. Its energy hasn't been tested against measurement.", "The remaining notes are on the crystal's structure and ground state.", "r²SCAN can give a metal moments that are too large, or that the real one lacks, and can choose the wrong order."], "caution": "The crystal's structure or ground state is in some doubt; see the notes after the results.", "values": {"unscreened_plasma_energy_of_free_electrons_eV": 3.63, "polarisation_of_plasmon_and_onset": "in the direction in which the crystal conducts best", "lowest_plasmon_eV": 14.29, "interband_onset_eV": null, "reflectance_percent": {"450 nm": 54, "550 nm": 49, "633 nm": 51, "650 nm": 50}, "permittivity_at_633_nm": {"ε1": 13, "ε2": 24}, "interband_ε2": {"0.5 eV": 16, "0.75 eV": 19, "1 eV": 19, "1.25 eV": 15, "1.5 eV": 16, "2 eV": 24, "3 eV": 26, "5 eV": 7.9}, "colour_CIELAB": {"L*": 76, "a*": 2, "b*": -4, "C*": 5}, "sunlight_absorbed_by_an_opaque_piece_percent": 48, "daylight_through_a_10_nm_film_percent": 19, "width_of_hyperbolic_range_eV": null, "absorption_of_a_small_sphere_in_water_um2_per_um3": {"400 to 700 nm": 8.8, "700 to 1350 nm": 4.8}, "mean_interband_ε2_from_800_to_2500_nm": 17}, "structure": {"cell": {"a": 6.079}, "sites": [["Co", "8c", 0.25, 0.25, 0.25], ["Ti", "4a", 0, 0, 0], ["In", "4b", 0.5, 0.5, 0.5]], "relaxed_in": "r²SCAN", "starting_structure": "a calculated one from the Open Quantum Materials Database"}, "ground_state": {"method": "r²SCAN", "program": "dft", "energy_above_hull_meV_per_atom": 0, "magnetic_order": "antiferromagnetic"}, "notes_on_the_results": {"notes": ["The free electrons' plasma energy is 3.63 eV (4.4 along a, 4.4 along b and 1.2 along c). The plasmon is given for light polarised in the direction in which the crystal conducts best. That polarisation's ε₁ first rises through zero at 1.10 eV, but with an ε₂ of 22 that is too damped to count as a plasmon. The lowest zero that is sharp, or has little loss, is the plasmon at 14.29 eV.", "Up to 8 eV, the mean ε₂ of the transitions between bands has local peaks of 21 at 0.9 eV, 26 at 2.9 eV and 7.6 at 6.6 eV. For light polarised in the direction in which the crystal conducts best, the ε₂ of the transitions between bands is already over 1 at 0.3 eV, the lowest energy that is looked at, so no onset is given. A clear window, in which it stays under 1 just above the plasmon, is looked for only where the plasmon lies under 5 eV.", "At 633 nm, by axis, ε is 10 + 18i along a, 10 + 18i along b and 19 + 37i along c. Depending on the polarisation, the reflectance runs from 47 to 59%, a contrast of 12 points.", "The absorption of a small sphere of it in water has no strong, clear peak between 0.5 and 5 eV, but rises to 65 μm² per μm³ by 5 eV. The sphere's plasmon needs ε₁ near −3.5 and a small ε₂.", "From 0.33 eV to 0.58 eV the crystal is hyperbolic: ε₁ is negative for one polarisation and positive for another, and in both larger in size than ε₂. The loss matters least at 0.46 eV, where ε is −58 + 38i along a and 23 + 15i along c. Its lower end is set by the positive ε₁, and just beyond it ε is 20 + 20i along c. Its upper end is set by the negative ε₁, and just beyond it ε is −24 + 25i along a.", "The order of its spins splits polarisations that the structure makes alike, so its contrast between polarisations and any hyperbolic range may owe something to that order, and aren't given as values.", "The remaining notes are on the crystal's structure and ground state.", "In its magnetic order, a distortion strains the crystal by up to 2.2%, which is averaged out in the structure that is given."]}, "run_times": {"this_property": ["r²SCAN single point with independent-particle optics (8 atoms, 768 k-points, 384-point k-mesh for the optics, 126 bands, k·p interpolation between the k-points, spin-polarised): 2.5 min on 4 vCPUs (AMD EPYC)."]}}